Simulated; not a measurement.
{"material": "Ba₀.₅Pb₀.₅TiO₃/LaScO₃ on Ba₀.₅Pb₀.₅TiO₃(001)", "family": "junctions of perovskite oxides", "design": {"substrate": "Ba0.5Pb0.5TiO3", "face": "001", "first": "Ba0.5Pb0.5TiO3", "second": "LaScO3"}, "junction": "Ba₀.₅Pb₀.₅TiO₃/LaScO₃ on Ba₀.₅Pb₀.₅TiO₃(001)", "structure": "perovskite", "substrate": "Ba₀.₅Pb₀.₅TiO₃", "face": "(001)", "method": {"program": "dft", "version": "0.2.0 for most permittivities and relaxations of superlattices", "settings": "PAW at 520 eV. Each layer is relaxed in r²SCAN as a strained bulk crystal. Its band edges are those of a dielectric-dependent hybrid, which is PBE0 with its share of exact exchange set once to the inverse of the layer's electronic permittivity in r²SCAN. r²SCAN adds the shifts from a finer k-mesh and from spin–orbit coupling. The potentials at the atoms of an r²SCAN superlattice line up the two layers, whose middles are held while the interfaces relax, and the barriers are the mean of its two interfaces'."}, "check_against_measurements": {"summary": "The barrier for holes was compared with five measured junctions (Schafranek et al., 2011; Treske et al., 2015; Baniecki et al., 2017; Kim et al., 2019; Hoffmann et al., 2026), which are too few for a verdict. Two of the five are photoemission values that their authors think 0.3 and 0.4 eV too small, and two more junctions were left out since laboratories disagree. Its mean error was 0.58 eV in a value, more than the measured values' mean size of 0.34 eV, and 0.43 eV in a change between two junctions, which beats predicting no change (0.73 eV) only through one of the five. Two barriers calculated as 1.1 eV were measured as 0.16 and 0.30 eV, and one calculated as −0.54 eV as 0.15 eV. HSE06, which hadn't been chosen beforehand, did better on the same five, with 0.37 eV in a value and 0.16 eV in a change. The barrier for electrons did worse than predicting no change, with a mean error of 1.2 eV on six junctions, whose values were derived from valence offsets and gaps, or from tunnelling fits that their authors call underestimates (Kim et al., 2017 and 2019; Cho et al., 2021). Alloys and the gaps are unchecked.", "properties": {"barrier for holes": {"bar": "missed, with too few cases, an error in a change of 0.43 eV, against a bar of 0.35 and 0.73 for predicting no change, and an error in a value of 0.58 eV, against a bar of 0.17", "least_change_taken_as_resolved": "0.75 eV"}}, "failed": {"barrier for electrons": "an error in a change of 0.83 eV, against a bar of 0.13 and 0.27 for predicting no change"}}, "warnings": "An alloy is one small ordered cell, the interfaces are undoped, and the atoms don't vibrate. Whether a layer could be grown, or would relax its strain, separate or take another structure, is untested. Each bulk layer keeps a centre of inversion, so a ferroelectric is calculated unpolarised. The superlattice's free planes can polarise. In five junctions with a titanate, barring their moves in the plane changed the r²SCAN line-up by up to 0.05 eV. Relaxed in the DFT code's r²SCAN, eleven alloys' lattice constants lay from 0.1% below to 0.8% above the interpolated ones, so an alloy's strains can be out by that much. Two B cations in equal amounts are in rock-salt order, whose gap may be far from a random alloy's. The layers share an AO plane at one interface and a BO₂ plane at the other, and the barriers are the mean of the two. Those planes leave no charge even where the cations' valences differ, so any electron gas is left out.", "definitions": "The barrier for electrons is the second layer's conduction edge less the first's, and that for holes is the first's valence edge less the second's. Of the four methods, the last is the result, and the only one that the check against measurements speaks of. The substrate only sets the lattice in the plane. Strain is positive under tension, against a lattice that in an alloy is interpolated linearly between calculated ones.", "barriers_from_the_first_layer_into_the_second_eV": {"r²SCAN": {"electrons": 2.409, "holes": 0.235}, "HSE06": {"electrons": 2.656, "holes": 0.518}, "dielectric-dependent hybrid": {"electrons": 2.843, "holes": 0.779}, "that hybrid with spin–orbit coupling": {"electrons": 2.873, "holes": 0.783}}, "calculated_alignment": "straddling (type I)", "layers": [{"material": "Ba₀.₅Pb₀.₅TiO₃", "is_an_ordered_model_of_an_alloy": true, "strains_along_the_cell_vectors_in_the_plane_percent": [0.0, 0.0], "principal_strains_in_the_plane_percent": [0.0, 0.0], "strain_along_the_growth_percent": 0.01, "mean_bonds_A": {"Ti–O": 1.982}, "mean_B_O_B_angles_degrees": {"in the plane": 179.4, "across the plane": 179.9}, "electronic_permittivity_r2scan": 6.74, "share_of_exact_exchange": 0.148, "orbitals_of_the_edges_r2scan": {"valence": {"O 2p": 0.748, "Pb 6s": 0.251}, "conduction": {"Ti 3d": 0.998}}, "gap_eV": {"r²SCAN": 1.847, "HSE06": 2.648, "dielectric-dependent hybrid": 2.587, "that hybrid with spin–orbit coupling": 2.553}, "structure_before_relaxing_A": {"symbols": ["O", "O", "O", "O", "O", "O", "O", "O", "O", "O", "O", "O", "Ti", "Ti", "Ti", "Ti", "Ba", "Pb", "Ba", "Pb"], "cell": [[5.606, 0.0, 0.0], [0.0, 5.606, 0.0], [0.0, 0.0, 7.929]], "positions": [[1.26135, 1.54165, -0.198202], [4.06435, 1.26135, 0.198202], [1.54165, 4.34465, -0.198202], [4.34465, 4.06435, 0.198202], [0.280332, 0.0, 1.98225], [2.522668, 2.803, 1.98225], [1.26135, 1.54165, 4.162702], [4.06435, 1.26135, 3.766298], [1.54165, 4.34465, 4.162702], [4.34465, 4.06435, 3.766298], [-0.280332, 0.0, 5.94675], [3.083332, 2.803, 5.94675], [0.0, 0.0, 0.0], [2.803, 2.803, 0.0], [0.0, 0.0, 3.9645], [2.803, 2.803, 3.9645], [2.803, 0.0, 1.98225], [0.0, 2.803, 1.98225], [2.803, 0.0, 5.94675], [0.0, 2.803, 5.94675]]}, "structure_after_relaxing_A": {"symbols": ["O", "O", "O", "O", "O", "O", "O", "O", "O", "O", "O", "O", "Ti", "Ti", "Ti", "Ti", "Ba", "Pb", "Ba", "Pb"], "cell": [[5.606, 0.0, 0.0], [0.0, 5.606, 0.0], [0.0, 0.0, 7.929415]], "positions": [[1.393772, 1.409474, 7.927775], [4.212473, 1.409285, 0.001633], [1.393527, 4.196715, 7.927782], [4.212228, 4.196526, 0.00164], [0.00207, -0.000208, 1.982354], [2.800122, 2.803339, 1.982354], [1.393772, 1.409474, 3.966347], [4.212473, 1.409285, 3.963074], [1.393527, 4.196715, 3.96634], [4.212228, 4.196526, 3.963067], [5.60393, 0.000208, 5.947061], [2.805878, 2.802661, 5.947061], [-0.0, -0.0, 0.0], [2.803, 2.803, 0.0], [-0.0, -0.0, 3.964707], [2.803, 2.803, 3.964707], [2.803211, 1.5e-05, 1.982354], [0.0004, 2.803032, 1.982354], [2.802789, -1.5e-05, 5.947061], [-0.0004, 2.802968, 5.947061]]}}, {"material": "LaScO₃", "is_an_ordered_model_of_an_alloy": false, "strains_along_the_cell_vectors_in_the_plane_percent": [-2.22, -2.22], "principal_strains_in_the_plane_percent": [-2.22, -2.22], "strain_along_the_growth_percent": 1.84, "mean_bonds_A": {"Sc–O": 2.085}, "mean_B_O_B_angles_degrees": {"in the plane": 148.2, "across the plane": 150.7}, "electronic_permittivity_r2scan": 4.65, "share_of_exact_exchange": 0.215, "orbitals_of_the_edges_r2scan": {"valence": {"O 2p": 0.959, "La 5p": 0.011, "La 5d": 0.019, "La 4f": 0.006}, "conduction": {"O 2p": 0.027, "Sc 3d": 0.632, "La 5d": 0.113, "La 4f": 0.226}}, "gap_eV": {"r²SCAN": 4.49, "HSE06": 5.821, "dielectric-dependent hybrid": 6.208, "that hybrid with spin–orbit coupling": 6.208}, "structure_before_relaxing_A": {"symbols": ["O", "O", "O", "O", "O", "O", "O", "O", "O", "O", "O", "O", "Sc", "Sc", "Sc", "Sc", "La", "La", "La", "La"], "cell": [[5.606, 0.0, 0.0], [0.0, 5.606, 0.0], [0.0, 0.0, 8.216701]], "positions": [[1.26135, 1.54165, -0.205435], [4.06435, 1.26135, 0.205435], [1.54165, 4.34465, -0.205435], [4.34465, 4.06435, 0.205435], [0.280276, 0.0, 2.054175], [2.522724, 2.803, 2.054175], [1.26135, 1.54165, 4.313785], [4.06435, 1.26135, 3.902916], [1.54165, 4.34465, 4.313785], [4.34465, 4.06435, 3.902916], [-0.280276, 0.0, 6.162526], [3.083276, 2.803, 6.162526], [0.0, 0.0, 0.0], [2.803, 2.803, 0.0], [0.0, 0.0, 4.10835], [2.803, 2.803, 4.10835], [2.803, 0.0, 2.054175], [0.0, 2.803, 2.054175], [2.803, 0.0, 6.162526], [0.0, 2.803, 6.162526]]}, "structure_after_relaxing_A": {"symbols": ["O", "O", "O", "O", "O", "O", "O", "O", "O", "O", "O", "O", "Sc", "Sc", "Sc", "Sc", "La", "La", "La", "La"], "cell": [[5.606, 0.0, 0.0], [0.0, 5.606, 0.0], [0.0, 0.0, 8.256083]], "positions": [[1.140621, 1.665474, 7.830633], [3.943621, 1.137526, 0.42545], [1.662379, 4.468474, 7.830633], [4.465379, 3.940526, 0.42545], [0.520794, 0.141247, 2.064021], [2.282206, 2.944247, 2.064021], [1.140621, 1.665474, 4.553491], [3.943621, 1.137526, 3.702592], [1.662379, 4.468474, 4.553491], [4.465379, 3.940526, 3.702592], [5.085206, -0.141247, 6.192062], [3.323794, 2.661753, 6.192062], [0.0, -0.0, -0.0], [2.803, 2.803, -0.0], [0.0, -0.0, 4.128042], [2.803, 2.803, 4.128042], [2.864271, -0.21221, 2.064021], [-0.061271, 2.59079, 2.064021], [2.741729, 0.21221, 6.192062], [0.061271, 3.01521, 6.192062]]}}], "superlattice": {"thicknesses_A": {"Ba₀.₅Pb₀.₅TiO₃": 21.8, "LaScO₃": 26.8}, "atoms_held": [1, 3, 6, 8, 11, 14, 17, 20, 23, 26, 29, 31, 34, 36, 39, 42, 45, 48, 51, 53, 56, 59, 63, 66, 70, 73, 76, 79, 82, 85, 89, 92, 95, 98, 102, 105, 108, 111, 115, 118], "structure_before_relaxing_A": {"symbols": ["O", "O", "O", "O", "O", "O", "O", "O", "O", "O", "O", "O", "O", "O", "O", "O", "O", "O", "O", "O", "O", "O", "O", "O", "O", "O", "O", "O", "O", "O", "O", "O", "O", "Ti", "Ti", "Ti", "Ti", "Ti", "Ti", "Ti", "Ti", "Ti", "Ti", "Ti", "Ba", "Ba", "Ba", "Pb", "Pb", "Pb", "Ba", "Ba", "Pb", "Pb", "Pb", "O", "O", "O", "O", "O", "O", "O", "O", "O", "O", "O", "O", "O", "O", "O", "O", "O", "O", "O", "O", "O", "O", "O", "O", "O", "O", "O", "O", "O", "O", "O", "O", "O", "O", "O", "O", "O", "O", "O", "Sc", "Sc", "Sc", "Sc", "Sc", "Sc", "Sc", "Sc", "Sc", "Sc", "Sc", "Sc", "Sc", "La", "La", "La", "La", "La", "La", "La", "La", "La", "La", "La", "La", "La"], "cell": [[5.606, 0.0, 0.0], [0.0, 5.606, 0.0], [0.0, 0.0, 48.638161]], "positions": [[1.393772, 1.409474, 48.636521], [1.393772, 1.409474, 7.927775], [1.393772, 1.409474, 15.85719], [4.212473, 1.409285, 7.931048], [4.212473, 1.409285, 15.860463], [1.393527, 4.196715, 48.636528], [1.393527, 4.196715, 7.927782], [1.393527, 4.196715, 15.857197], [4.212228, 4.196526, 7.931055], [4.212228, 4.196526, 15.86047], [0.00207, 5.605792, 1.982354], [0.00207, 5.605792, 9.911769], [0.00207, 5.605792, 17.841184], [2.800122, 2.803339, 1.982354], [2.800122, 2.803339, 9.911769], [2.800122, 2.803339, 17.841184], [1.393772, 1.409474, 3.966347], [1.393772, 1.409474, 11.895762], [1.393772, 1.409474, 19.825177], [4.212473, 1.409285, 3.963074], [4.212473, 1.409285, 11.892489], [4.212473, 1.409285, 19.821904], [1.393527, 4.196715, 3.96634], [1.393527, 4.196715, 11.895755], [1.393527, 4.196715, 19.82517], [4.212228, 4.196526, 3.963067], [4.212228, 4.196526, 11.892482], [4.212228, 4.196526, 19.821897], [5.60393, 0.000208, 5.947061], [5.60393, 0.000208, 13.876476], [2.805878, 2.802661, 5.947061], [2.805878, 2.802661, 13.876476], [2.805878, 2.802661, 21.805891], [-0.0, -0.0, 0.0], [-0.0, -0.0, 7.929415], [-0.0, -0.0, 15.85883], [2.803, 2.803, 7.929415], [2.803, 2.803, 15.85883], [-0.0, -0.0, 3.964707], [-0.0, -0.0, 11.894122], [-0.0, -0.0, 19.823537], [2.803, 2.803, 3.964707], [2.803, 2.803, 11.894122], [2.803, 2.803, 19.823537], [2.803211, 1.5e-05, 1.982354], [2.803211, 1.5e-05, 9.911769], [2.803211, 1.5e-05, 17.841184], [0.0004, 2.803032, 1.982354], [0.0004, 2.803032, 9.911769], [0.0004, 2.803032, 17.841184], [2.802789, 5.605985, 5.947061], [2.802789, 5.605985, 13.876476], [5.6056, 2.802968, 5.947061], [5.6056, 2.802968, 13.876476], [5.6056, 2.802968, 21.805891], [1.140621, 1.665474, 23.444462], [1.140621, 1.665474, 31.700545], [1.140621, 1.665474, 39.956628], [3.943621, 1.137526, 24.295362], [3.943621, 1.137526, 32.551445], [3.943621, 1.137526, 40.807528], [3.943621, 1.137526, 0.42545], [1.662379, 4.468474, 23.444462], [1.662379, 4.468474, 31.700545], [1.662379, 4.468474, 39.956628], [4.465379, 3.940526, 24.295362], [4.465379, 3.940526, 32.551445], [4.465379, 3.940526, 40.807528], [4.465379, 3.940526, 0.42545], [0.520794, 0.141247, 25.933933], [0.520794, 0.141247, 34.190016], [0.520794, 0.141247, 42.446099], [2.282206, 2.944247, 25.933933], [2.282206, 2.944247, 34.190016], [2.282206, 2.944247, 42.446099], [1.140621, 1.665474, 28.423403], [1.140621, 1.665474, 36.679486], [1.140621, 1.665474, 44.935569], [3.943621, 1.137526, 27.572504], [3.943621, 1.137526, 35.828587], [3.943621, 1.137526, 44.08467], [1.662379, 4.468474, 28.423403], [1.662379, 4.468474, 36.679486], [1.662379, 4.468474, 44.935569], [4.465379, 3.940526, 27.572504], [4.465379, 3.940526, 35.828587], [4.465379, 3.940526, 44.08467], [5.085206, 5.464753, 21.805891], [5.085206, 5.464753, 30.061974], [5.085206, 5.464753, 38.318057], [5.085206, 5.464753, 46.57414], [3.323794, 2.661753, 30.061974], [3.323794, 2.661753, 38.318057], [3.323794, 2.661753, 46.57414], [-0.0, -0.0, 23.869912], [-0.0, -0.0, 32.125995], [-0.0, -0.0, 40.382078], [2.803, 2.803, 23.869912], [2.803, 2.803, 32.125995], [2.803, 2.803, 40.382078], [2.803, 2.803, -0.0], [-0.0, -0.0, 27.997954], [-0.0, -0.0, 36.254037], [-0.0, -0.0, 44.51012], [2.803, 2.803, 27.997954], [2.803, 2.803, 36.254037], [2.803, 2.803, 44.51012], [2.864271, 5.39379, 25.933933], [2.864271, 5.39379, 34.190016], [2.864271, 5.39379, 42.446099], [5.544729, 2.59079, 25.933933], [5.544729, 2.59079, 34.190016], [5.544729, 2.59079, 42.446099], [2.741729, 0.21221, 21.805891], [2.741729, 0.21221, 30.061974], [2.741729, 0.21221, 38.318057], [2.741729, 0.21221, 46.57414], [0.061271, 3.01521, 30.061974], [0.061271, 3.01521, 38.318057], [0.061271, 3.01521, 46.57414]]}, "structure_after_relaxing_A": {"symbols": ["O", "O", "O", "O", "O", "O", "O", "O", "O", "O", "O", "O", "O", "O", "O", "O", "O", "O", "O", "O", "O", "O", "O", "O", "O", "O", "O", "O", "O", "O", "O", "O", "O", "Ti", "Ti", "Ti", "Ti", "Ti", "Ti", "Ti", "Ti", "Ti", "Ti", "Ti", "Ba", "Ba", "Ba", "Pb", "Pb", "Pb", "Ba", "Ba", "Pb", "Pb", "Pb", "O", "O", "O", "O", "O", "O", "O", "O", "O", "O", "O", "O", "O", "O", "O", "O", "O", "O", "O", "O", "O", "O", "O", "O", "O", "O", "O", "O", "O", "O", "O", "O", "O", "O", "O", "O", "O", "O", "O", "Sc", "Sc", "Sc", "Sc", "Sc", "Sc", "Sc", "Sc", "Sc", "Sc", "Sc", "Sc", "Sc", "La", "La", "La", "La", "La", "La", "La", "La", "La", "La", "La", "La", "La"], "cell": [[5.606, 0.0, 0.0], [0.0, 5.606, 0.0], [0.0, 0.0, 48.638161]], "positions": [[1.259951, 1.454465, 48.213662], [1.393772, 1.409474, 7.927775], [1.31599, 1.429183, 15.856366], [4.212473, 1.409285, 7.931048], [4.14685, 1.42317, 15.889772], [1.492351, 4.386752, 48.20899], [1.393527, 4.196715, 7.927782], [1.338262, 4.218835, 15.838224], [4.212228, 4.196526, 7.931055], [4.157945, 4.205074, 15.882099], [0.095526, 5.573219, 1.93599], [0.00207, 5.605792, 9.911769], [0.041281, 5.631851, 17.857389], [2.839708, 2.79973, 2.040096], [2.800122, 2.803339, 9.911769], [2.62537, 2.827923, 17.842476], [1.444651, 1.380717, 3.994012], [1.393772, 1.409474, 11.895762], [1.387336, 1.389326, 19.978104], [4.261317, 1.371849, 3.937489], [4.212473, 1.409285, 11.892489], [4.174264, 1.451941, 19.717546], [1.447814, 4.190767, 3.991395], [1.393527, 4.196715, 11.895755], [1.388357, 4.28634, 20.01642], [4.287563, 4.185183, 3.908174], [4.212228, 4.196526, 11.892482], [4.105724, 4.293379, 19.830956], [5.590683, -0.038182, 5.947439], [5.60393, 0.000208, 13.876476], [2.908098, 2.809844, 5.956499], [2.805878, 2.802661, 13.876476], [2.961851, 2.677996, 21.766665], [-0.063297, 0.044229, -0.074631], [0.0, 0.0, 7.929415], [0.075408, -0.021731, 15.871715], [2.803, 2.803, 7.929415], [2.903779, 2.803415, 15.867614], [-0.058876, 0.054228, 3.949493], [0.0, 0.0, 11.894122], [0.061662, -0.013796, 19.870886], [2.656706, 2.816133, 3.951492], [2.803, 2.803, 11.894122], [2.953166, 2.815628, 19.871241], [2.769117, 0.013679, 1.954126], [2.803211, 1.5e-05, 9.911769], [2.835051, 0.003369, 17.851483], [-0.2327, 2.938978, 2.04441], [0.0004, 2.803032, 9.911769], [0.189529, 2.720706, 17.801058], [2.78079, 5.615105, 5.952191], [2.802789, 5.605985, 13.876476], [5.46163, 2.874574, 5.975528], [5.6056, 2.802968, 13.876476], [5.730561, 2.749573, 21.881344], [1.10097, 1.702495, 23.68614], [1.140621, 1.665474, 31.700545], [1.138678, 1.662629, 39.952549], [3.923577, 1.080573, 24.156435], [3.943621, 1.137526, 32.551445], [3.940167, 1.137339, 40.80923], [4.129362, 1.231552, -0.021188], [1.803952, 4.56575, 23.531382], [1.662379, 4.468474, 31.700545], [1.658823, 4.468029, 39.956613], [4.486628, 3.92226, 24.289243], [4.465379, 3.940526, 32.551445], [4.460358, 3.940682, 40.810842], [4.415031, 4.089405, 0.056673], [0.505887, 0.095876, 25.942204], [0.520794, 0.141247, 34.190016], [0.505952, 0.143253, 42.4394], [2.325895, 2.941393, 25.943855], [2.282206, 2.944247, 34.190016], [2.276632, 2.936468, 42.431219], [1.151049, 1.658255, 28.41111], [1.140621, 1.665474, 36.679486], [1.093148, 1.688986, 44.911039], [3.956173, 1.129427, 27.557372], [3.943621, 1.137526, 35.828587], [3.906161, 1.103962, 44.122775], [1.67147, 4.45766, 28.431349], [1.662379, 4.468474, 36.679486], [1.686211, 4.500563, 44.870784], [4.484574, 3.924984, 27.586827], [4.465379, 3.940526, 35.828587], [4.474125, 3.915177, 44.112304], [5.306087, 5.703235, 21.767157], [5.088943, 5.463454, 30.064076], [5.085206, 5.464753, 38.318057], [5.177058, 5.487714, 46.565614], [3.331293, 2.652888, 30.065441], [3.323794, 2.661753, 38.318057], [3.226484, 2.71774, 46.521194], [0.054935, -0.052424, 23.890655], [0.0, 0.0, 32.125995], [-0.005852, -4.1e-05, 40.376132], [2.803686, 2.783103, 23.899488], [2.803, 2.803, 32.125995], [2.80042, 2.801194, 40.375168], [2.787682, 2.840223, -0.075186], [0.005581, -0.013083, 28.001897], [0.0, 0.0, 36.254037], [0.006255, -0.010408, 44.49093], [2.824277, 2.798573, 28.003948], [2.803, 2.803, 36.254037], [2.769864, 2.794663, 44.487727], [2.881361, 5.388911, 25.903811], [2.864271, 5.39379, 34.190016], [2.853843, 5.387178, 42.444142], [5.581045, 2.568826, 25.934594], [5.544729, 2.59079, 34.190016], [5.536047, 2.587567, 42.448794], [2.85799, 0.087341, 21.805045], [2.745591, 0.207421, 30.061], [2.741729, 0.21221, 38.318057], [2.757289, 0.166338, 46.547179], [0.070022, 3.01086, 30.054513], [0.061271, 3.01521, 38.318057], [-0.0049, 2.963238, 46.603254]]}}, "run_times": ["r²SCAN relaxation of a strained layer in the DFT code, 4 runs (20 atoms): 27 to 67 s each on 16 vCPUs (AMD EPYC, Intel Xeon).", "r²SCAN bands and permittivity of a strained layer in the DFT code, 2 runs (20 atoms): 68 to 234 s each on 16 vCPUs (AMD EPYC, Intel Xeon).", "r²SCAN, HSE06, dielectric-dependent hybrid and spin–orbit levels of a strained layer in the DFT code, 2 runs (20 atoms): 197 to 289 s each on 16 vCPUs (AMD EPYC).", "r²SCAN relaxation of the superlattice (120 atoms): 388 s on 16 vCPUs (AMD EPYC)."]}